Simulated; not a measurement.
{"fragment": "Si2H6", "formula": "Si2H6", "covered_by": "F*, 8 in the cell, or 7.8 a nm²", "face": "Ir(111)", "about": "Part of a network of reactions for the thermal atomic layer deposition of Ir on itself. The slab was cut from the crystal at rev-vdW-DF2's lattice (a = 3.859 Å), and is 11.1 Å thick, with its lowest 67% of atoms held. In rev-vdW-DF2's tests of this slab with Cl, CO and an adatom, a finer k-mesh than the energies' moved an energy of adsorption by up to 0.02 eV (1.0%), a wider cell (where the site was the same) by 0.05 eV (2.3%), and more held layers by 0.06 eV (2.9%), where the percentages are of those energies' mean size.", "method": "Plane-wave PAW DFT in our DFT code. rev-vdW-DF2 made the structures and vibrations, from starts that learned potentials proposed, and r²SCAN+rVV10, optB88-vdW and RPBE are single points on those structures. optB88-vdW is close kin to rev-vdW-DF2, so their agreement shows little. RPBE has no dispersion, so it binds large fragments too weakly, to the slab and to each other. A star marks what is adsorbed. Energies are electronic, with no zero-point energy unless they say so. PET-MAD ran with D3 dispersion. The slab is Ir96, with its lowest 64 atoms held, in a cell of 1.03 nm² by 30 Å, with a dipole correction. Its k-mesh is 2×2 shifted for structures and 3×3 shifted for energies, which are extrapolated from a Gaussian smearing of 0.2 eV. Each energy had a search for lower electronic states. rev-vdW-DF2's also tested for a magnet, and the other methods have spin only where it found one. In a bond or a structure the slab's atoms are marked (s) and the layer's (l), and z is from the slab's highest atom under the layer alone. Atoms count as bonded within 1.22 times the sum of their covalent radii plus 0.1 Å, and hollows of different stacking aren't told apart. Wavenumbers are with the slab held still, so by the reduced mass the stretch of a bond to one of its atoms is too low, by up to about half where that atom is much the lighter. The layer is held still too, so the stretch of a heavy atom's bond to one of its light atoms can be several times too low. The layer's copies are spectators, and whatever the equation names is added to them. Every structure has that same count, which stay whole on the slab but are arranged anew, and its energy is taken against the layer alone, as its own search arranged it, which needn't be the lowest way. What is added can squeeze the spectators into the rest of a small cell, which can cost more than on a wide face at this coverage. Only a metal atom that is added, bare or in a complex, may bond to spectators, and not if one of its ligands is their like. Any other bond to one counts as another species, and so as another step. Whether such a layer would form, or last at a process's temperature, isn't tested here.", "the_layer_alone_in_rev-vdW-DF2": {"copies_by_their_bonds": {"F to 1 Ir": 8}}, "known_errors": ["Against 9 binding energies of H, O and small molecules on Ru, Rh and Ir, derived from measurements, the mean absolute error was 0.33 eV (29% of the mean size) in rev-vdW-DF2, 0.49 (43%) in r²SCAN+rVV10, 0.33 (29%) in optB88-vdW and 0.29 (25%) in RPBE. In rev-vdW-DF2, all of them were too strong. RPBE's error is mostly that of NH₃ and two alkanes, which it binds too weakly or not at all. In rev-vdW-DF2, 7 differences between them of over 0.2 eV (0.61 on average) were 25% off, and 100% had the right sign. So rev-vdW-DF2 missed our pass mark (0.2 eV and 25%, with differences under 50% off and 85% right in sign). Trends between faces are barely tested. No measured case had a halogen, a precursor or a large ligand, or was on Mo or a compound.", "That check is of clean faces. Among spectators only two values were checked, water's binding among O on Ru and CO's barrier to burning among O on Rh (with 0.44 of a layer, against the measured 0.5), and the mean absolute error was 0.18 eV (20% of the mean size) in rev-vdW-DF2, 0.33 (37%) in r²SCAN+rVV10, 0.18 (21%) in optB88-vdW and 0.27 (30%) in RPBE. These are too few for a pass.", "A lower arrangement may exist. A fragment that is no step's reactant has seldom had such a start.", "Of 161 random states and tops on covered faces, a search twice as long from another seed found one lower by over 0.1 eV for 29 (18%), by 1.12 eV at most, and only a higher one for 25. It found one for 1 of the 2 that had none.", "In 14 random cases with no spin in the narrower cells, VASP's r²SCAN+rVV10 gave the saddles' heights over their two ends within 0.008 eV of this program's on average (1.0% of their mean size), and 0.04 eV at worst."], "search": "The learned potential PET-MAD relaxed 56 starts, and then 32 changes to the lowest. The starts brought the free molecule down onto the layer or into a hole in it, so a lower form may lie behind a barrier. Some were set aside, as it broke up (40 starts); a spectator rose out of contact with the slab (6 starts); it bonded to a spectator (5 starts). Another learned potential relaxed the lowest again. DFT relaxed 5 of the proposed structures.", "reaction": "Si2H6(g) → Si2H6*", "its_energy_eV": {"covered": {"rev-vdW-DF2": -0.27, "r²SCAN+rVV10": -0.29, "optB88-vdW": -0.38, "RPBE": 0.11, "range": "0.49 eV, 187% of their mean size (0.11 eV without RPBE)", "signs": "differ, but only by RPBE's"}}, "in_rev-vdW-DF2": {"bonded": "it lies clear of the slab", "bonds_to_the_slab_Å": "none, and the nearest contact is 4.29 Å", "own_bonds_Å": {"Si1–H2": 1.49, "Si1–H3": 1.49, "Si1–H4": 1.49, "Si1–Si5": 2.38, "Si5–H6": 1.49, "Si5–H7": 1.49, "Si5–H8": 1.49}, "bader_charge_e": 0.21, "bader_charges_e": {"Si1": 1.99, "H2": -0.6, "H3": -0.63, "H4": -0.65, "Si5": 1.98, "H6": -0.63, "H7": -0.64, "H8": -0.6}, "work_function_eV": {"the_layer_alone": 7.64, "with_it": 7.06}, "wavenumbers_cm-1": "17 25 28 52 65 114 131 362 371 382 517 535 779 790 895 900 911 915 2138 2145 2153 2155 2188 2190", "to_the_nearest_spectators_Å": ["H2–F(l) 2.57", "H8–F(l) 3.04", "Si1–F(l) 3.36"], "structure_Å": "Si1 0.00 0.00 5.05; H2 0.17 -1.10 4.06; H3 -1.23 0.80 4.76; H4 -0.09 -0.56 6.43; Si5 1.88 1.46 5.01; H6 3.09 0.69 4.58; H7 2.09 1.95 6.41; H8 1.63 2.61 4.10; F(l) 0.36 -2.48 1.90; F(l) 1.54 4.71 1.91; F(l) -1.20 0.00 1.91"}, "notes": ["On the clean face it relaxed to SiH2* + SiH* + 3 H*."], "doubts": ["Some of these results are doubtful; see the notes after them."], "notes_on_the_results": {"doubts": ["In rev-vdW-DF2 4 of 5 starts of Si2H6* didn't stay as they were. The lowest of those became 2 SiH* + 4 H*, 6.87 eV below the given state, which may be short-lived.", "On PET-MAD 51 of 56 starts of Si2H6* broke up, so it may split where it reaches the slab, as most of those starts put it in a ready hole in the layer. Its state is only the lowest that stayed whole."]}, "run_times": ["a search for a fragment's layers with the learned potential PET-MAD (118 atoms): 2,085 s on 16 vCPUs (AMD EPYC).", "anneals by molecular dynamics, and relaxations with a learned potential, and not DFT (104 atoms): 139 s on one shared H100.", "relaxations with a learned potential, and not DFT, 2 runs (104 to 112 atoms): 1 to 4 s each on one shared H100.", "rev-vdW-DF2 relaxation of a slab in our DFT code, 9 runs (104 to 112 atoms): 63 to 2,706 s each on 16 vCPUs (AMD EPYC, Intel Xeon).", "rev-vdW-DF2 single point on a slab in our DFT code, with a search for lower electronic states, 4 runs (104 to 112 atoms): 86 to 1,726 s each on 16 vCPUs (AMD EPYC, Intel Xeon).", "a search for a fragment's poses with the learned potential PET-MAD (104 atoms): 441 s on 16 vCPUs (AMD EPYC).", "a search for a fragment's poses among spectators with the learned potential PET-MAD (112 atoms): 859 s on 16 vCPUs (AMD EPYC).", "r²SCAN+rVV10 single point on a slab in our DFT code, with a search for lower electronic states, 2 runs (104 to 112 atoms): 298 to 1,066 s each on 16 vCPUs (AMD EPYC, Intel Xeon).", "optB88-vdW single point on a slab in our DFT code, with a search for lower electronic states, 2 runs (104 to 112 atoms): 108 to 270 s each on 16 vCPUs (Intel Xeon).", "RPBE single point on a slab in our DFT code, with a search for lower electronic states, 2 runs (104 to 112 atoms): 90 to 117 s each on 16 vCPUs (AMD EPYC, Intel Xeon).", "rev-vdW-DF2 force constants of an adsorbate by finite differences in our DFT code, 2 runs (112 atoms): 529 to 669 s each on 16 vCPUs (AMD EPYC, Intel Xeon)."]}